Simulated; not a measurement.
{"formula": "Ba8In", "space_group": "I4/mmm", "property": "relaxed structure and formation energy", "method": {"name": "r²SCAN", "program": "dft", "known_error": "On alloys and other crystals with few anions or none in our tests, it missed measured formation enthalpies by 0.05 eV per atom and volumes by 1.5% on average. Its competing phases and elements may have used any of our builds. Put on one zero, their energies agreed within 0.13 meV per atom in nine of ten, but about one magnetic run in fifty ended in another state."}, "notes": ["The hull is built from a list of measured and predicted phases of these elements, in the same method. Most of those were relaxed by a learned potential and then loosely by DFT, which in a few left the potential's cell as it was.", "The states at the Fermi level are averaged over about 0.1 eV.", "A label such as Ba1 counts that element's sites, in the structure's order.", "The formation energy is relative to bcc Ba and tetragonal In.", "Our list of phases has no other structure of this formula, so none was compared."], "caution": "Some of these results are doubtful; see the notes after them.", "structure": {"cell": {"a": 14.93, "c": 4.768}, "sites": [["Ba", "8h", 0.3604, 0.3604, 0], ["Ba", "8i", 0.3351, 0, 0], ["In", "2a", 0, 0, 0]], "relaxed_in": "r²SCAN", "before_relaxation": {"source": "a calculated one from the Alexandria database", "space_group": "I4/mmm", "cell": {"a": 14.731, "c": 4.71}, "sites": [["Ba", "8h", 0.3567, 0.3567, 0], ["Ba", "8i", 0.3349, 0, 0], ["In", "2a", 0, 0, 0]]}}, "values": {"formation_energy_eV_per_atom": -0.107, "energy_above_hull_meV_per_atom": 48, "cohesive_energy_eV_per_atom": 2.18, "band_gap_eV": 0.0, "states_at_fermi_level_per_eV_per_atom": 0.86, "unenhanced_sommerfeld_coefficient_mJ_per_K2_per_mol_of_atoms": 2.02, "density_g_per_cm3": 3.79, "volume_Å3_per_atom": 59.05, "magnetic_order": "antiferromagnetic", "kind_of_order_is_decided_in_this_method": true, "net_moment_μB_per_formula_unit": 0.0, "dimensions_of_bonding": 3, "is_polar": false, "nearest_neighbours_Å": {"Ba–In": 3.79, "Ba–Ba": 4.17}, "neighbours": {"Ba1": "2 In at 3.79 Å and 8 Ba (2 at 4.17, 4 at 4.31 and 2 at 4.77 Å)", "Ba2": "11 Ba at 4.22 to 4.92 Å", "In": "8 Ba at 3.79 Å [cube]"}, "lowest_mixture_of_other_formulas": [{"formula": "Ba", "share_of_atoms": 0.606}, {"formula": "Ba28In11", "space_group": "Imm2", "share_of_atoms": 0.394, "formation_energy_eV_per_atom": -0.395, "structure_is_by_analogy": true}], "energy_above_that_mixture_meV_per_atom": 48}, "notes_on_the_results": {"notes": ["DFT reaches this structure both by itself and after a learned potential has taken the relaxation's first steps. No distortion of lower symmetry was looked for, except any that an order of spins or orbitals brings, so the crystal may be unstable against one.", "The relaxed crystal is itself among the listed phases, one from Alexandria.", "Only some starts reach its moments, and DFT often gives such a metal moments that the real one lacks, so this one's may not be real."]}, "run_times": {"relaxation_and_ground_state": ["The learned potential PET-MAD, first guess at the structure, which DFT may not use (9 atoms): 16 s on 4 vCPUs (Intel Xeon).", "r²SCAN single point, 9 runs (9 atoms): from 11 s (81 k-points, light settings) to 68 s (81 k-points, spin-polarised, light settings) on 4 vCPUs (AMD EPYC), summing to 5.3 min.", "r²SCAN single point, 3 runs (18 atoms, spin-polarised, light settings): from 23 s (40 k-points) to 95 s (48 k-points) on 16 vCPUs (AMD EPYC), summing to 2.6 min.", "r²SCAN relaxation, 7 runs (9 atoms): from 13 s (180 k-points, 3 steps) to 41 s (180 k-points, spin-polarised, 3 steps) on 16 vCPUs (AMD EPYC), summing to 3.5 min.", "r²SCAN single point with band energies (9 atoms, 192 k-points, bands at 127 k-points, spin-polarised): 56 s on 16 vCPUs (AMD EPYC).", "Together these used 2.2 vCPU-hours."]}}